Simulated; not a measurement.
{"series": "Crystals of Os with 1 ligand bound by 4 C and 1 O, 1 ligand bound by 5 C", "what_changes": "the ligands, or the crystal's form", "about": "These values are gathered from the members' own records, and the series may have further members that aren't given here. A pair of members is compared in the methods that have both. The methods disagree on it if two put it in opposite orders, each by more than any stated margin, and it's otherwise too close to tell if one is within that margin. Signs are counted likewise. A percentage is null where the mean size is within the margin. Agreement between methods doesn't show that they're right.", "quantities": [{"quantity": "the static energy of sublimation, in kJ/mol", "methods_and_checks": ["Plane-wave PAW DFT in VASP 6.6.1, at 520 eV, without spin–orbit coupling. rev-vdW-DF2 relaxed the crystal, with its cell and in its starting symmetry unless a mode at Γ proved clearly unstable, and the free molecule. r²SCAN-D4, r²SCAN+rVV10 and, in all but the dearest crystals, PBE0-D4 are single points on those structures. The compound is taken to stay this crystal and to evaporate whole: melting, other crystal forms, the loss of a ligand and decomposition weren't calculated, so a value doesn't show that it can be sublimed. In a check against measurements, rev-vdW-DF2 met our marks for enthalpies and temperatures, but missed our mark for changes between like compounds. They're mostly halides, carbonyls, cyclopentadienyls and β-diketonates, with no amide or alkoxide. Some vibrations, single points and gases' shapes were redone after its first scores. On 69 measured crystals the enthalpy's mean error was 13% in rev-vdW-DF2, 13% in r²SCAN-D4, 19% in r²SCAN+rVV10 and 11% in PBE0-D4, with biases of +8%, +3%, +17% and +3%. Part of that is the measurements', as two of one compound differ by 13% on average, in the 39 that have several. In rev-vdW-DF2 the change between 92 like pairs was off by 14 kJ/mol (81% of its mean size), with the right sign in 40 of the 53 changes of 10 kJ/mol or more. On 29, the kelvins at which a measured pressure is reached were off by 8%, 12%, 8% and 12%, in that order of methods, and the pressures by a mean 1.0, 1.6, 1.0 and 1.7 powers of ten. For the 16 metal-organics, hypothetical packings included, log10 of the calculated pressure over the measured one averaged +1.2, +1.9, +0.1 and +2.4, and 9 M(acac)3's entropies of sublimation were 12 to 20% too high, which r²SCAN+rVV10's high enthalpies offset. Hypothetical packings were off by 24% in 25 enthalpies and 15% in 6 temperatures, in rev-vdW-DF2. The worst temperature, ZrBr4's, was off by -44%."], "members": [{"member": "Os(C5Me5)(C6H9O) (C5Me5 is Cc1c(C)c(C)[c-](C)c1C; C6H9O is C=C(C)C=C(C)[O-]) in P2_12_12_1, hypothetical, packed as its analogue in COD 4060789", "rev-vdW-DF2": 115.4, "r²SCAN-D4": 104.1, "r²SCAN+rVV10": 120.9, "PBE0-D4": 100.0}, {"member": "Os(C12H21O)(C5Me5) (C12H21O is C=C(C=C([O-])C(C)(C)C)C(C)(C)C; C5Me5 is Cc1c(C)c(C)[c-](C)c1C) in P2_12_12_1, hypothetical, packed as its analogue in COD 4060791", "rev-vdW-DF2": 124.8, "r²SCAN-D4": 108.2, "r²SCAN+rVV10": 129.1, "PBE0-D4": 101.7}], "agreement": {"margin": 2.0, "all methods": {"on_each_member's_sign": {"agree": 2, "disagree": 0}, "on_each_pair's_order": {"agree": 0, "disagree": 0, "too_close_to_tell": 1}}, "r²SCAN-D4 against rev-vdW-DF2": {"on_each_member's_sign": {"agree": 2, "disagree": 0}, "on_each_pair's_order": {"agree": 1, "disagree": 0}, "mean_difference": -14.0, "mean_absolute_difference_as_percent_of_the_mean_size": 11.6, "mean_absolute_difference_in_changes_between_members_as_percent_of_their_mean_size": 56.4}, "r²SCAN+rVV10 against rev-vdW-DF2": {"on_each_member's_sign": {"agree": 2, "disagree": 0}, "on_each_pair's_order": {"agree": 1, "disagree": 0}, "mean_difference": 4.9, "mean_absolute_difference_as_percent_of_the_mean_size": 4.1, "mean_absolute_difference_in_changes_between_members_as_percent_of_their_mean_size": 12.8}, "PBE0-D4 against rev-vdW-DF2": {"on_each_member's_sign": {"agree": 2, "disagree": 0}, "on_each_pair's_order": {"agree": 0, "disagree": 0, "too_close_to_tell": 1}, "mean_difference": -19.2, "mean_absolute_difference_as_percent_of_the_mean_size": 16.0, "mean_absolute_difference_in_changes_between_members_as_percent_of_their_mean_size": 81.9}}}]}